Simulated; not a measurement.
{"formula": "CdTe", "space_group": "F-43m", "property": "a dopant's or impurity's charge states, levels and formation energy", "of": {"defect": "Ag on Cd's site"}, "series": ["Guests on Cd's site in CdTe (F-43m)", "Ag on Cd's site in different crystals"], "results": {"r²SCAN+rVV10": {"method": {"name": "r²SCAN+rVV10 supercell at one k-point, searched from several starting structures in PBEsol, corrected for its size, and set against HSE06's band edges, with the energies of the states that are stable or nearly so from a larger supercell of 128 atoms at four k-points", "program": "VASP 6.6.1 for the supercells and the alignment of the band edges, and our DFT code for the host's permittivities, gap in HSE06 and competing phases, with our own scripts for the search, the relaxations and the size correction", "known_error": "As it's run here, against 33 measured levels of 4d and 5d metals on a site (21 in Si or Ge), this method was 0.18 eV off on average, or 14% of the gap (35% at worst), and mostly too high, where guessing mid-gap is 26% off. Any that it didn't find in the gap (5) count as at its edge. That passed our mark. As it's run here, 23 levels of single acceptors were 0.20 eV from measured ones on average, or 48% of their mean depth, and mostly too deep. It gave no value for 1 more, which may be the harder ones. The tests of the method as it's run here weren't blind: the calculation, and our rules for which values count, were refined after results on those cases had been seen, though nothing was fitted to them. With earlier builds and no larger supercell, a blind test missed our pass mark on 15 acceptors, whose depths were 0.20 eV from measured ones on average (75% of the mean depth), and mostly too large. Formation energies were checked only for 8 interstitial 3d metals in Si, and were 0.43 eV (16%) from measured ones on average, and mostly too low.", "formation_energies": "They are VASP's, all raised by 0.03 eV, which is our DFT code's difference from it on single points at a charge of −1, each with its own elements. That is because VASP's PAW files here are lighter."}, "values": {"host_band_gap_in_HSE06_eV": 1.57, "stable_charges": [0, -1], "transition_levels": [{"charges": "0/-1", "above_valence_band_eV": 0.18, "below_conduction_band_eV": 1.39}], "formation_energy_with_fermi_level_at_valence_band_top_eV": {"0": 0.94, "-1": 1.12}, "formation_energy_with_fermi_level_in_mid_gap_eV": 0.33, "growth_for_these_energies": {"favours_the_defect": "most", "chemical_potentials_from_elements_at_0_K_eV": {"Ag": -0.12, "Cd": -1.03}, "in_equilibrium_with": ["elemental Te", "solid Ag₂Te from the Materials Project"]}, "unpaired_electrons": {"0": 1, "-1": 0}}, "bader_charges": {"method": "Bader's partition of r²SCAN+rVV10's density in our DFT code, on VASP's structures and spins, in units of e. They are usually much smaller than formal charges.", "by_the_cell's_charge": {"0": {"guest": 0.15, "atom_that_it_replaces": 0.61, "nearest_neighbours": [{"element": "Te", "count": 4, "mean_charge": -0.51, "in_the_perfect_crystal": -0.61}]}, "−1": {"guest": 0.13, "atom_that_it_replaces": 0.61, "nearest_neighbours": [{"element": "Te", "count": 4, "mean_charge": -0.56, "in_the_perfect_crystal": -0.61}]}}}, "second_code": {"method": "Our DFT code repeated the stable states in r²SCAN+rVV10 as single points on VASP's structures and spins, with its own PAW files and its own energies of the elements. It then searched each for a lower electronic state, with the spin free and the atoms held. The structures, the band edges, any change in a larger supercell and any hydrogen-like estimate are taken from the first calculation, so those aren't checked.", "levels_above_valence_band": {"(0/−1)": {"VASP_eV": 0.18, "dft_eV": 0.18, "difference_as_percent_of_the_gap": -0.3}}, "formation_energy_from_the_elements_in_mid_gap": {"VASP_eV": 1.22, "dft_eV": 1.24, "difference_as_percent": 2.1}, "search_by_charge": {"0": "It found no state more than 0.05 eV lower.", "−1": "It found no state more than 0.05 eV lower."}}}, "HSE06": {"method": {"name": "HSE06 supercell at one k-point, with the atoms relaxed from where r²SCAN+rVV10 left them after a search in PBEsol, and corrected for its size, with r²SCAN+rVV10's changes of energy in a larger supercell of 128 atoms at four k-points", "program": "Our DFT code, after the semilocal runs in VASP 6.6.1, with our own scripts for the search, the relaxations and the size correction", "known_error": "As it's run here, against 33 measured levels of 4d and 5d metals on a site (21 in Si or Ge), this method was 0.12 eV off on average, or 10% of the gap (32% at worst), and mostly too high, where guessing mid-gap is 26% off. Any that it didn't find in the gap (6) count as at its edge. That passed our mark. As it's run here, 22 levels of single acceptors were 0.12 eV from measured ones on average, or 29% of their mean depth. It gave no value for 2 more, which may be the harder ones. The tests of the method as it's run here weren't blind: the calculation, and our rules for which values count, were refined after results on those cases had been seen, though nothing was fitted to them."}, "values": {"host_band_gap_eV": 1.58, "stable_charges": [0, -1], "transition_levels": [{"charges": "0/-1", "above_valence_band_eV": 0.22, "below_conduction_band_eV": 1.35, "doubt": "Its hole may be widely spread, which in so small a cell makes it too deep"}]}}, "DD-RSH-CAM": {"method": {"name": "DD-RSH-CAM supercell at one k-point, with the atoms relaxed from where r²SCAN+rVV10 left them after a search in PBEsol, and corrected for its size, with r²SCAN+rVV10's changes of energy in a larger supercell of 128 atoms at four k-points", "program": "Our DFT code, after the semilocal runs in VASP 6.6.1, with our own scripts for the search, the relaxations and the size correction", "known_error": "As it's run here, against 31 measured levels of 4d and 5d metals on a site (21 in Si or Ge), this method was 0.17 eV off on average, or 13% of the gap (32% at worst), and mostly too high, where guessing mid-gap is 25% off. Any that it didn't find in the gap (6) count as at its edge. That passed our mark. It gave no value for 2 more. As it's run here, 20 levels of single acceptors were 0.53 eV from measured ones on average, or 122% of their mean depth, and mostly too deep. We count that as a miss. It gave no value for 4 more, which may be the harder ones. The tests of the method as it's run here weren't blind: the calculation, and our rules for which values count, were refined after results on those cases had been seen, though nothing was fitted to them."}, "values": {"host_band_gap_eV": 1.96, "stable_charges": [0, -1], "further_charges_may_be_stable": true, "transition_levels": [{"charges": "0/-1", "above_valence_band_eV": 0.34, "below_conduction_band_eV": 1.62, "doubt": "Its hole may be widely spread, which in so small a cell makes it too deep"}]}}}, "agreement": "The functionals r²SCAN+rVV10, HSE06 and DD-RSH-CAM agree that this defect can turn negative (an acceptor level), and that it is stable at a charge of 0 and −1. A level counts here however deep it is, and needn't dope the crystal. Further charges may be stable in DD-RSH-CAM. The one level that can be compared is (0/−1): r²SCAN+rVV10, HSE06 and DD-RSH-CAM put it 11%, 14% and 17% of the way up their gaps, and differ by 6% of the gap. These results aren't independent: the hybrids start from r²SCAN+rVV10's structures and spins, or from each other's, and try no other charge, and r²SCAN+rVV10 takes HSE06's band edges.", "formation_energy_from_the_elements_in_mid_gap": {"about": "The guest comes from its element at 0 K, and any atom that it replaces returns to its own, so no compound limits their chemical potentials. The Fermi level is in the middle of HSE06's gap, and each method has its own lowest charge there. The elements have r²SCAN's structures and magnetic orders in each method, but for weak moments and moves worth under 0.05 eV, and any change that r²SCAN found in a larger supercell is added in each. Unless it's noted otherwise, the r²SCAN and rev-vdW-DF2 values are VASP's, shifted by our DFT code's difference from it on single points in r²SCAN. The HSE06 value comes from the same code and supercells as its levels, with no dispersion forces. The rev-vdW-DF2 value comes from single points in VASP on r²SCAN's structures and spins, at each charge within 0.5 eV of the lowest in r²SCAN. HSE06's and rev-vdW-DF2's formation energies haven't been checked against measurements.", "r²SCAN+rVV10": {"program": "VASP, shifted towards our DFT code", "charge": -1, "energy_eV": 1.24}, "HSE06": {"program": "our DFT code", "charge": -1, "energy_eV": 1.08, "by_charge_with_fermi_level_at_valence_band_top_eV": {"0": 1.65, "−1": 1.87}}, "rev-vdW-DF2": {"program": "VASP, shifted towards our DFT code", "charge": -1, "energy_eV": 1.05}, "agreement": {"on_the_sign": "they agree", "spread_eV": 0.19, "spread_as_percent_of_the_mean_size": 17}}, "explaining_quantities": {"about": "These are for the first supercell, and the charges that came out stable, except those whose energy is only an estimate. Each functional relaxes from the last one's structure, and stops once it's predicted to gain under 8 meV more (16 in r²SCAN, after its first step), so distances may be a few hundredths of an Å off its own minimum, or still the last one's. One k-point can split bonds that should be equal, by as much as 6% for a soft centre in a narrow gap, and so a splitting of that size doesn't show a real distortion. A guest's move off its site may be false too. Orbitals are Kohn–Sham ones at the supercell's one k-point, which misses the band edges, and count from that functional's own valence-band top with no correction for the cell's charge, so they aren't transition levels. The nearest atoms needn't all be bonded.", "host_band_edges_on_r²SCAN+rVV10's_structure_with_the_mean_potentials_aligned": {"r²SCAN+rVV10": {"valence_band_top_eV": 0.0, "conduction_band_bottom_eV": 1.17}, "HSE06": {"valence_band_top_eV": -0.25, "conduction_band_bottom_eV": 1.32}}, "host_static_permittivity_in_r²SCAN_principal_values": [10.4, 10.4, 10.4], "r²SCAN+rVV10": {"moments_and_shares": "within VASP's atomic spheres", "nearest_atoms_of_the_replaced_atom_Å": {"Te": [2.81, 2.82, 2.83, 2.83]}, "by_charge": {"0": {"no_atom_moved_in_this_functional": true, "nearest_atoms_Å": {"Te": [2.73, 2.74, 2.76, 2.76]}, "guest_off_its_site_Å": 0.01, "largest_move_of_a_host_atom_Å": 0.09, "the_cell's_moment_μB": 1, "moment_on_the_guest_μB": 0.06, "highest_filled_orbital": {"eV": 0.02, "percent_on_the_guest": 7}, "lowest_empty_orbital": {"eV": 0.13, "percent_on_the_guest": 10}}, "-1": {"no_atom_moved_in_this_functional": true, "nearest_atoms_Å": {"Te": [2.73, 2.74, 2.76, 2.76]}, "guest_off_its_site_Å": 0.0, "largest_move_of_a_host_atom_Å": 0.08, "the_cell's_moment_μB": 0, "highest_filled_orbital": {"eV": 0.14, "percent_on_the_guest": 13}, "lowest_empty_orbital": {"eV": 2.16, "percent_on_the_guest": 1}}}}, "HSE06": {"moments_and_shares": "Hirshfeld's and Voronoi's, in our DFT code", "nearest_atoms_of_the_replaced_atom_Å": {"Te": [2.81, 2.82, 2.83, 2.83]}, "by_charge": {"0": {"nearest_atoms_Å": {"Te": [2.76, 2.77, 2.8, 2.8]}, "guest_off_its_site_Å": 0.01, "largest_move_of_a_host_atom_Å": 0.05, "the_cell's_moment_μB": 1, "moment_on_the_guest_μB": 0.07, "highest_filled_orbital": {"eV": -0.04, "percent_on_the_guest": 3}, "lowest_empty_orbital": {"eV": 0.27, "percent_on_the_guest": 8}}, "-1": {"nearest_atoms_Å": {"Te": [2.77, 2.78, 2.8, 2.8]}, "guest_off_its_site_Å": 0.0, "largest_move_of_a_host_atom_Å": 0.06, "the_cell's_moment_μB": 0, "highest_filled_orbital": {"eV": 0.08, "percent_on_the_guest": 7}, "lowest_empty_orbital": {"eV": 2.61, "percent_on_the_guest": 1}}}}, "DD-RSH-CAM": {"moments_and_shares": "Hirshfeld's and Voronoi's, in our DFT code", "nearest_atoms_of_the_replaced_atom_Å": {"Te": [2.81, 2.82, 2.83, 2.83]}, "by_charge": {"+1": {"is_settled": false, "nearest_atoms_Å": {"Te": [2.77, 2.77, 2.8, 2.79]}, "guest_off_its_site_Å": 0.02, "largest_move_of_a_host_atom_Å": 0.06, "the_cell's_moment_μB": 0, "highest_filled_orbital": {"eV": -0.19, "percent_on_the_guest": 6}, "lowest_empty_orbital": {"eV": 0.42, "percent_on_the_guest": 4}}, "0": {"nearest_atoms_Å": {"Te": [2.77, 2.78, 2.8, 2.8]}, "guest_off_its_site_Å": 0.01, "largest_move_of_a_host_atom_Å": 0.05, "the_cell's_moment_μB": 1, "moment_on_the_guest_μB": 0.06, "highest_filled_orbital": {"eV": -0.05, "percent_on_the_guest": 2}, "lowest_empty_orbital": {"eV": 0.52, "percent_on_the_guest": 7}}, "-1": {"nearest_atoms_Å": {"Te": [2.78, 2.78, 2.8, 2.8]}, "guest_off_its_site_Å": 0.01, "largest_move_of_a_host_atom_Å": 0.06, "the_cell's_moment_μB": 0, "highest_filled_orbital": {"eV": 0.07, "percent_on_the_guest": 6}, "lowest_empty_orbital": {"eV": 3.0, "percent_on_the_guest": 1}}}}}, "structure": {"host": {"relaxed_in": "r²SCAN+rVV10", "relaxed_by": "our DFT code", "cell": {"a": 6.517}, "sites": [["Cd", "4a", 0, 0, 0], ["Te", "4c", 0.25, 0.25, 0.25]], "starting_structure": "a measured one from the Crystallography Open Database"}, "defect_in_r²SCAN+rVV10": {"supercell_vectors_Å": [[9.775, 0.0, -9.775], [0.0, 9.775, -9.775], [9.775, 9.775, 0.0]], "the_16_nearest_atoms_from_the_guest_by_charge_Å": {"0": [["Te", 1.57, 1.58, 1.58], ["Te", -1.58, 1.58, -1.58], ["Te", -1.59, -1.61, 1.59], ["Te", 1.59, -1.61, -1.59], ["Cd", -3.23, 0.05, -3.23], ["Cd", -3.24, -3.22, 0.02], ["Cd", 3.23, 0.0, -3.23], ["Cd", -3.24, -0.01, 3.23], ["Cd", 3.24, -3.22, -0.01], ["Cd", 3.23, 0.06, 3.24], ["Cd", 0.02, 3.25, 3.21], ["Cd", -0.03, -3.22, 3.25], ["Cd", 0.04, -3.24, -3.24], ["Cd", 3.22, 3.26, 0.04], ["Cd", -0.04, 3.25, -3.23], ["Cd", -3.24, 3.25, -0.05]], "-1": [["Te", 1.57, 1.58, 1.58], ["Te", -1.59, 1.57, -1.58], ["Te", 1.59, -1.6, -1.59], ["Te", -1.6, -1.6, 1.59], ["Cd", -0.04, 3.22, -3.23], ["Cd", 3.22, 3.23, 0.05], ["Cd", 0.02, 3.23, 3.22], ["Cd", 3.23, 0.05, 3.23], ["Cd", 3.23, -3.22, -0.03], ["Cd", -3.23, 0.04, -3.23], ["Cd", -3.24, -3.23, 0.04], ["Cd", -3.24, 3.23, -0.05], ["Cd", 3.24, -0.04, -3.23], ["Cd", -0.05, -3.23, 3.24], ["Cd", -3.24, -0.05, 3.23], ["Cd", 0.06, -3.24, -3.24]]}}}, "notes": {"on all the methods": ["Charges from +1 to −3 were calculated, in a supercell of 54 atoms whose images lie 13.8 Å apart. There, at one mean-value k-point, away from Γ, VASP relaxed 28 defect structures with PBEsol, and then, with r²SCAN+rVV10, the best at each charge that the defect held. A relaxation stops, often at its first step in the second functional, once it is predicted to gain under 4 meV more in the first or 8 meV in the second (16 after its first step), and that gain is counted. One that runs out of steps may have up to 50 meV left. The size correction (after Kumagai and Oba) uses a static permittivity of 10.4. Of the structures in PBEsol, 12 began from random distortions, at charges of +1, 0 and −1. Where PBEsol left other forms near the best there, the lowest few were relaxed in r²SCAN+rVV10 too. That stage found no clearly lower state that is counted.", "Only the nearest neighbours are listed, so longer bonds may be left out.", "Every value leaves out spin–orbit coupling, which in r²SCAN+rVV10 narrows the host's gap by 0.26 eV (22%).", "The host was relaxed with its symmetry kept. On a coarser k-mesh that both codes took, VASP's gap with the supercell's PAW files differs from our DFT code's in HSE06 by −0.092 eV (−5.8%), and in DD-RSH-CAM by −0.060 eV (−3.1%). The conduction-band bottom is set by our DFT code's gap, so depths below it from VASP's cells would change by as much against VASP's own.", "DD-RSH-CAM's share of exact exchange comes from the electronic permittivity in r²SCAN, and wasn't made self-consistent. Fitted to the screening in the random-phase approximation on r²SCAN's bands, its inverse range is 1.14 Å⁻¹.", "The search can still miss a lower structure. In 91 settled defects of a random sample, twelve further random starting structures at each charge that they held lowered the least energy at some Fermi level by over 0.1 eV in 11, in r²SCAN's first supercell. The median of those falls was 0.4 eV (17% of the gap), and the largest 1.9 eV. Counting unstable charges too, 27 of 424 states fell by over 0.1 eV. This record's values include no such further random structures.", "To scale any error here, 0.1 eV is 6.3% of this crystal's gap in HSE06. The tests and other runs of ours that the methods' notes cite mostly used earlier builds of the programs."], "on r²SCAN+rVV10": ["Aligned by the mean electrostatic potential, HSE06's valence-band top lies 0.25 eV below r²SCAN+rVV10's, and its conduction-band bottom 0.15 eV above r²SCAN+rVV10's, whose gap is 1.17 eV with the supercell's settings. Unless it is said below, a deep level stays put while those edges move, so its depth changes by that edge's shift.", "With r²SCAN+rVV10, VASP also relaxed the states that are stable or nearly so in a larger supercell, of 128 atoms whose images lie 18.4 Å apart, and corrected them likewise. That changed their energies by +0.04 eV at +1, +0.05 eV at 0 and −0.01 eV at −1. In that cell they and the perfect crystal were last relaxed with four k-points in place of one, which by itself changed their energies by up to 0.01 eV, except that a state with a trapped or a widely spread carrier kept one, and takes that change from a state without it. The results include those changes, while the structures and the relaxation that follows a capture are the first cell's. Any other charge takes the change of the nearest one that was repeated. Counting from the valence-band top, the first cell alone gave (0/−1) at 0.24 eV.", "At a charge of 0 the hole has a wide orbital made of the band's own states, so that hole's energy is counted from the valence-band top, and moves with it from r²SCAN to HSE06.", "At a charge of −1, it has 4 Te at 2.73 to 2.76 Å, where Cd had 4 Te at 2.82 Å. At a charge of 0, with one unpaired electron and 43% of the atoms' spin on four Te and one Ag, it has 4 Te at 2.73 to 2.76 Å, where Cd had 4 Te at 2.82 Å.", "The following capture's numbers are only for information, and aren't settled, since a carrier has a wide orbital, which so small a cell confines. At a charge of 0 the defect can capture an electron from the conduction-band bottom, which frees 1.39 eV. The atoms then move, by 1.0 amu^½ Å in mass-weighted distance, and give 0.06 eV to phonons, so the emission peaks at 1.33 eV. Of that relaxation, 0.05 eV is the correction for the cell's size, mostly for the ions' polarisation beyond it. The motion and its forces are only those within the cell. They relax too little within the cell for the phonons' energy to be told from noise, but by a classical estimate the band is 0.14 eV wide at half its height at 300 K. As it came, that energy is 17 meV, for a Huang–Rhys factor of 3.8, which is only for information. The two states' parabolas cross 6.9 eV up, which is the classical barrier to capture without light. Any error in HSE06's gap passes into these energies.", "Where Ag has a partly filled d or f shell, its levels are less sure, since r²SCAN misplaces such a shell.", "These further numbers aren't settled. At a charge of 0 the search for a trapped hole found one that is bound by 0.44 eV, but only 17% of it lies on its leading atom. The distortion that traps the hole costs 0.15 eV, so that its light would peak at 0.98 eV.", "With the Fermi level at the valence-band top, the formation energy is 0.99 eV at a charge of +1. By these runs that charge is never stable, and in a larger cell the defect may not keep it.", "With the Fermi level less than 0.45 eV below the conduction-band bottom its energy is below zero, so it would form until it had pushed the Fermi level back.", "The chemical potentials rest on energies at 0 K in r²SCAN+rVV10, by our DFT code, of the elements, the host and any competing phases, each relaxed within its symmetry and searched for lower magnetic states in small cells. Those phases were picked from lists of known and predicted crystals by earlier calculations and learned potentials' estimates, so one may have been missed. Unmeasured cells that seem to be only the host with a little of the guest weren't counted."], "on HSE06": ["Our DFT code then relaxed the perfect cell and four of the defect's structures in HSE06, on the same lattice but without dispersion forces. The perfect cell's atoms hardly moved. The valence-band top is the perfect cell's highest level, moved by HSE06's step from its k-point to the true top, and the gap of 1.6 eV is HSE06's by our DFT code.", "A carrier is widely spread in the hybrid. In so small a cell such a hole's exchange with itself and the size correction tend to make its level too deep, and it may really be shallow.", "At each structure's end our DFT code searched for a lower electronic state, with the net spin free. The atoms were held in that search, so it can miss a state that is lower only once they have moved. For the states that count it found none more than 0.03 eV lower.", "With r²SCAN+rVV10, VASP also relaxed the states that are stable or nearly so in a larger supercell, of 128 atoms whose images lie 18.4 Å apart, and corrected them likewise. That changed their energies by +0.04 eV at +1, +0.05 eV at 0 and −0.01 eV at −1. In that cell they and the perfect crystal were last relaxed with four k-points in place of one, which by itself changed their energies by up to 0.01 eV, except that a state with a trapped or a widely spread carrier kept one, and takes that change from a state without it. HSE06 wasn't run in that cell, and its energies at those charges are given the same changes. Any other charge takes the change of the nearest one that was repeated.", "As the Fermi level rises through the gap, the defect's charge goes from 0 to −1. (0/−1) lies 0.22 eV above the valence-band top and 1.35 eV below the conduction-band bottom. No positive state was found to be stable in the gap (though the crossing (+1/0) lies only 0.03 eV inside the valence band).", "Counting from the valence-band top, the study from r²SCAN+rVV10's energies, in the same gap, has (0/−1) at 0.18 eV.", "At a charge of −1, it has 4 Te at 2.77 to 2.80 Å, where Cd had 4 Te at 2.82 Å. At a charge of 0, with one unpaired electron and 46% of the atoms' spin on three Te and one Ag, it has 4 Te at 2.76 to 2.80 Å, where Cd had 4 Te at 2.82 Å.", "The defect's own relaxation in HSE06 gained 0.01 eV at +1, 0.01 eV at 0 and 0.01 eV at −1. At a charge of 0 a carrier has a wide orbital, which in so small a cell gains up to 0.07 eV too much by exchange with itself, so it may be bound that much less.", "The following capture's numbers are only for information, and aren't settled, since a carrier has a wide orbital, which so small a cell confines. At a charge of 0 the defect can capture an electron from the conduction-band bottom, which frees 1.35 eV. The atoms then move, by 1.3 amu^½ Å in mass-weighted distance, and give 0.09 eV to phonons, so the emission peaks at 1.27 eV. Of that relaxation, 0.05 eV is the correction for the cell's size, mostly for the ions' polarisation beyond it. The motion and its forces are only those within the cell. They relax too little within the cell for the phonons' energy to be told from noise, but by a classical estimate the band is 0.16 eV wide at half its height at 300 K. As it came, that energy is 15 meV, for a Huang–Rhys factor of 5.6, which is only for information. The two states' parabolas cross 4.7 eV up, which is the classical barrier to capture without light. Any error in HSE06's gap passes into these energies.", "Where Ag has a partly filled d or f shell, its levels are less sure, since its starting structures and spins come from semilocal functionals, and a hybrid too can misplace such a shell."], "on DD-RSH-CAM": ["Our DFT code then relaxed the perfect cell and four of the defect's structures in DD-RSH-CAM, on the same lattice but without dispersion forces. The perfect cell's atoms hardly moved. The valence-band top is the perfect cell's highest level, moved by DD-RSH-CAM's step from its k-point to the true top, and the gap of 2.0 eV is DD-RSH-CAM's by our DFT code. DD-RSH-CAM's share of exact exchange falls from 100% at short range to 13% at long range, which is the inverse of the crystal's electronic permittivity, and is half way between at 0.4 Å.", "A carrier is widely spread in the hybrid. In so small a cell such a hole's exchange with itself and the size correction tend to make its level too deep, and it may really be shallow. The levels beside a charge of +1 aren't settled.", "A charge of +1 isn't counted, since its last carriers are probably the band's own, which only so small a cell holds near the defect.", "At each structure's end our DFT code searched for a lower electronic state, with the net spin free. The atoms were held in that search, so it can miss a state that is lower only once they have moved. For the states that count it found none more than 0.03 eV lower.", "With r²SCAN+rVV10, VASP also relaxed the states that are stable or nearly so in a larger supercell, of 128 atoms whose images lie 18.4 Å apart, and corrected them likewise. That changed their energies by +0.04 eV at +1, +0.05 eV at 0 and −0.01 eV at −1. In that cell they and the perfect crystal were last relaxed with four k-points in place of one, which by itself changed their energies by up to 0.01 eV, except that a state with a trapped or a widely spread carrier kept one, and takes that change from a state without it. DD-RSH-CAM wasn't run in that cell, and its energies at those charges are given the same changes. Any other charge takes the change of the nearest one that was repeated.", "As the Fermi level rises through the gap, the defect's charge seems to go from +1 to 0, then −1. (+1/0) isn't settled, and came out 0.08 eV above the valence-band top and 1.88 eV below the conduction-band bottom. (0/−1) lies 0.34 eV above the valence-band top and 1.62 eV below the conduction-band bottom.", "Counting from the valence-band top, the study from r²SCAN+rVV10's energies, in HSE06's gap of 1.6 eV, has (0/−1) at 0.18 eV. That puts (0/−1) 1.39 eV below HSE06's conduction-band bottom.", "At a charge of −1, it has 4 Te at 2.78 to 2.80 Å, where Cd had 4 Te at 2.82 Å. At a charge of 0, with one unpaired electron and 41% of the atoms' spin on three Te, it has 4 Te at 2.77 to 2.80 Å, where Cd had 4 Te at 2.82 Å. At a charge of +1, it has 4 Te at 2.77 to 2.80 Å, where Cd had 4 Te at 2.82 Å.", "The defect's own relaxation in DD-RSH-CAM gained 0.01 eV at +1, 0.02 eV at 0 and 0.02 eV at −1. At a charge of +1 and 0 a carrier has a wide orbital, which in so small a cell gains up to 0.20 eV too much by exchange with itself, so it may be bound that much less.", "The following capture's numbers are only for information, and aren't settled, since a carrier has a wide orbital, which so small a cell confines. At a charge of 0 the defect can capture an electron from the conduction-band bottom, which frees 1.62 eV. The atoms then move, by 1.4 amu^½ Å in mass-weighted distance, and give 0.09 eV to phonons, so the emission peaks at 1.53 eV. Of that relaxation, 0.05 eV is the correction for the cell's size, mostly for the ions' polarisation beyond it. The motion and its forces are only those within the cell. They relax too little within the cell for the phonons' energy to be told from noise, but by a classical estimate the band is 0.16 eV wide at half its height at 300 K. As it came, that energy is 15 meV, for a Huang–Rhys factor of 5.7, which is only for information. The two states' parabolas cross 6.8 eV up, which is the classical barrier to capture without light. Any error in DD-RSH-CAM's gap passes into these energies.", "Where Ag has a partly filled d or f shell, its levels are less sure, since its starting structures and spins come from semilocal functionals, and a hybrid too can misplace such a shell."]}, "run_times": ["HSE06 single point, with a search for lower states, in our DFT code (54 atoms): 19 s on one H200.", "HSE06 relaxation, with a search for lower states, in our DFT code (54 atoms): 15 s on one H200.", "HSE06 band edges of the host in our DFT code (2 atoms): 6 s on 16 vCPUs (AMD EPYC).", "HSE06 relaxation, with a search for lower states, in our DFT code, 4 runs (54 atoms): 685 to 3,627 s each on 8 vCPUs (AMD EPYC, Intel Xeon).", "DD-RSH-CAM single point, with a search for lower states, in our DFT code (54 atoms): 28 s on one H200.", "DD-RSH-CAM relaxation, with a search for lower states, in our DFT code (54 atoms): 22 s on one H200.", "DD-RSH-CAM band edges of the host in our DFT code (2 atoms): 7 s on 16 vCPUs (AMD EPYC).", "DD-RSH-CAM relaxation, with a search for lower states, in our DFT code, 4 runs (54 atoms): 797 to 3,230 s each on 8 vCPUs (AMD EPYC, Intel Xeon).", "HSE06 single point, with a search for lower states, in our DFT code (54 atoms): 319 s on 8 vCPUs (Intel Xeon).", "DD-RSH-CAM single point, with a search for lower states, in our DFT code (54 atoms): 233 s on 8 vCPUs (AMD EPYC).", "HSE06 single point of a reference in our DFT code, 2 runs (1 to 2 atoms): 9 to 24 s each on 8 vCPUs (AMD EPYC).", "r²SCAN+rVV10 single point, with a search for lower states, in our DFT code, 3 runs (54 atoms): 55 to 300 s each on 8 vCPUs (AMD EPYC, Intel Xeon).", "r²SCAN+rVV10 single point of a reference in our DFT code, 2 runs (1 to 2 atoms): 4 s each on 8 vCPUs (AMD EPYC)."]}